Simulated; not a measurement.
{"formula": "ZrB12", "space_group": "Fm-3m", "property": "the elastic constants, and the bulk, shear and Young's moduli", "method": {"name": "small strains, starting from the crystal as relaxed in r²SCAN+D3", "program": "our DFT code", "run_in": "r²SCAN+D3", "as_run": ["Our DFT code strained the relaxed crystal, in r²SCAN+D3."], "in_general": "The cell is strained slightly along each independent direction, its atoms are relaxed, and the elastic constants are read from the stresses, in the ground state's own method and magnetic order. The moduli are Hill's means for a dense polycrystal at 0 K. They say how a perfect crystal gives at first, and nothing of when it yields or breaks. Our DFT code, VASP or ABINIT gives the forces and stresses, and our own scripts fit the constants to them. Outside our DFT code they also relax the atoms, and they correct VASP's stress for its cutoff."}, "notes": ["Our DFT code strained the relaxed crystal, in r²SCAN+D3."], "structure": {"cell": {"a": 7.367}, "sites": [["Zr", "4a", 0, 0, 0], ["B", "48i", 0.5, 0.1696, 0.1696]], "relaxed_in": "r²SCAN+D3", "starting_structure": "a measured one from the Crystallography Open Database"}, "values": {"bulk_modulus_in_GPa": 243, "shear_modulus_in_GPa": 221, "Young's_modulus_in_GPa": 508}, "notes_on_the_results": {"notes": ["Elastic constants in GPa (atoms relaxed under strains of about 2%): C₁₁ = 457, C₁₂ = 136, C₄₄ = 273.", "A polycrystal, by Hill's mean: bulk modulus 243 GPa, shear modulus 221 GPa, Young's modulus 508 GPa, Poisson's ratio 0.15."]}, "run_times": {"this_calculation": ["Our DFT code, r²SCAN+D3 relaxation in a fixed cell for the elastic constants, 2 runs (13 atoms, 13×13×13 k-mesh): 27 s (3 steps) and 28 s (5 steps) on 16 vCPUs (AMD EPYC)."]}}